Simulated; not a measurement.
{"formula": "CaIn2Ga", "space_group": "P4/mmm", "property": "plasma frequency and Fermi velocity", "method": {"name": "r²SCAN", "program": "The DFT code and BoltzTraP2 26.3.1", "known_error": "In our tests on 28 metals, its plasma frequencies missed the measured ones by 13% in the median and were mostly too high, most of all in the magnets Fe and FeSn, at 1.7 and 2.6 times the measured."}, "notes": ["BoltzTraP2 interpolated the bands from 210 irreducible k-points. The sums over the Fermi surface are at 300 K, without spin–orbit coupling. The plasma frequency is Drude's, unscreened. All electrons are taken to have one mean free path λ, which isn't calculated. Correlations that make electrons heavier are left out."], "values": {"plasma_frequency_eV": 7.45, "rms_fermi_velocity_1e5_m_per_s": 11.4, "resistivity_times_mean_free_path_1e-16_ohm_m2": 10.4, "lowest_plasma_frequency_eV": 7.35, "highest_plasma_frequency_eV": 7.64, "resistivity_times_mean_free_path_along_best_axis_1e-16_ohm_m2": 9.85, "resistivity_times_mean_free_path_along_worst_axis_1e-16_ohm_m2": 10.8}, "structure": {"cell": {"a": 4.523, "c": 4.648}, "sites": [["Ca", "1a", 0, 0, 0], ["In", "2e", 0, 0.5, 0.5], ["Ga", "1c", 0.5, 0.5, 0]], "relaxed_in": "r²SCAN", "starting_structure": "a calculated one from the Alexandria database"}, "ground_state": {"method": "r²SCAN", "program": "dft", "energy_above_hull_meV_per_atom": 111, "magnetic_order": "none"}, "notes_on_the_results": {"notes": ["The plasma frequency is 7.35 eV in the ab plane and 7.64 along c, with a root mean square of 7.45. On their own k-mesh, these sums have 0.39 states per eV and atom at the Fermi level.", "The resistivity times λ is 10.8 × 10⁻¹⁶ Ω m² in the ab plane and 9.85 along c, with a harmonic mean of 10.4."]}, "run_times": {"this_property": ["r²SCAN single point with band energies, 3 runs (4 atoms, 432 k-points): from 11 s (bands at 84 k-points) to 19 s (bands at 320 k-points) on 4 vCPUs (AMD EPYC), summing to 42 s.", "BoltzTraP2, band interpolation and Boltzmann transport, 2 runs (4 atoms, 3 bands): 6 s (84 irreducible k-points) and 7 s (210 irreducible k-points) on 4 vCPUs (AMD EPYC).", "Together these used 3.7 vCPU-minutes."]}}